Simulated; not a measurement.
{"formula": "Eu2Mn(BO3)2", "space_group": "C2/m", "property": "electric field gradients and quadrupole couplings", "method": {"name": "r²SCAN+U (U = 1.7 eV on Mn)", "program": "dft", "known_error": "In our tests on 74 crystals, none a known magnet or with a U, 83 quadrupole couplings lay typically 10% from the measured ones, but small ones can be far off, and in four salts with nearly degenerate d orbitals Fe's Mössbauer splittings were mostly 1.6 to 3 times too large."}, "notes": ["The gradients are for atoms at rest. Vzz is the tensor's principal value of largest size. A coupling is the size of eQVzz/h, for the isotope's tabulated quadrupole moment Q (Stone, IAEA, INDC(NDS)-0833, 2021). A site's number counts its element's sites in the structure's order.", "Spin–orbit coupling is left out, which can move the gradients at and beside Eu. In our tests it moved some heavy elements' by next to nothing, and Bi's in Bi₂Se₃ by over half.", "We haven't compared a gradient at Eu with measurement, so the known error doesn't cover it.", "The gradients are those of the magnetic state, whose order, uneven filling of the orbitals or slight distortion can give a site a gradient or an asymmetry that the structure's symmetry forbids. Where it makes a site's atoms differ, the largest is given. An NQR line leaves out the hyperfine field of that order, which would split it.", "The remaining notes are on the crystal's structure and ground state.", "r²SCAN can make the volume of a compound of divalent Eu 5% too small.", "r²SCAN puts europium's filled 4f states too high, so the real gap may be much wider than r²SCAN's.", "r²SCAN+U can choose the wrong magnetic order, or give one to a crystal that really has none."], "caution": "Some of these results are doubtful; see the notes after them.", "values": {"sites": {"Eu": {"Vzz_1e21_V_per_m2": 9.08, "asymmetry": 0.12, "isotope": "151Eu", "quadrupole_coupling_size_MHz": 198, "highest_NQR_line_MHz": 59.3}, "Mn": {"Vzz_1e21_V_per_m2": -3.04, "asymmetry": 0.89, "isotope": "55Mn", "quadrupole_coupling_size_MHz": 24.2, "highest_NQR_line_MHz": 6.52}, "B": {"Vzz_1e21_V_per_m2": 2.62, "asymmetry": 0.08, "Vzz_axis": "at 89° to its shortest bond (to O)", "isotope": "11B", "quadrupole_coupling_size_MHz": 2.57, "highest_NQR_line_MHz": 1.29}, "O1": {"Vzz_1e21_V_per_m2": -6.35, "asymmetry": 0.79, "isotope": "17O", "quadrupole_coupling_size_MHz": 3.93, "highest_NQR_line_MHz": 1.08}, "O2": {"Vzz_1e21_V_per_m2": -5.73, "asymmetry": 0.62, "isotope": "17O", "quadrupole_coupling_size_MHz": 3.55, "highest_NQR_line_MHz": 1.0}}}, "structure": {"cell": {"a": 9.171, "b": 5.179, "c": 6.232, "beta": 119.11}, "sites": [["Eu", "4i", 0.2069, 0, 0.6847], ["Mn", "2a", 0, 0, 0], ["B", "4i", 0.4451, 0, 0.2422], ["O", "4i", 0.2763, 0, 0.1553], ["O", "8j", 0.0333, 0.2706, 0.2844]], "relaxed_in": "r²SCAN+U (U = 1.7 eV on Mn)", "starting_structure": "a calculated one from the Alexandria database"}, "ground_state": {"method": "r²SCAN+U", "program": "dft", "energy_above_hull_meV_per_atom": 17, "magnetic_order": "ferrimagnetic"}, "notes_on_the_results": {"notes": ["By Löwdin's projections, B's p orbital along the axis of Vzz holds 0.56 electrons, and the two across it 0.65 each on average. These counts move charge from anions to cations, so they compare only between sites with like neighbours, and to about 0.03 electron. In our tests an imbalance of under 0.2 electron followed the gradient poorly.", "Where the asymmetry is near 1, Vzz's sign and axis say little.", "The remaining notes are on the crystal's structure and ground state.", "The lowest calculated mixture of competing phases rests on the fitted energy of Mn, with which that metal's compounds are usually off by 0.1 eV for each of its atoms, and seldom by over 0.3. Alloys and other metal-rich compounds of Mn are left out in r²SCAN+U, and one of them might lower the mixture.", "Going by its formulas, the lowest mixture of competing phases holds more trivalent Eu than the crystal does. r²SCAN binds that ion too weakly, and so puts the crystal too low against that mixture.", "The electrons with a U may settle in several states, and this is the lowest that a search found in this cell."]}, "run_times": {"this_property": ["r²SCAN+U single point with electric field gradients (11 atoms, 288 k-points, spin-polarised): 26 s on 16 vCPUs (Intel Xeon).", "r²SCAN+U single point (11 atoms, 288 k-points, spin-polarised): 25 s on 16 vCPUs (Intel Xeon).", "Together these used 14 vCPU-minutes."]}}